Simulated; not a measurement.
{"formula": "Sc4Mg3Ga", "space_group": "P4/mmm", "property": "surface energy and work function", "of": {"face": "(1 0 1)", "terminations": ["Mg, with Sc at 0.37 Å and Mg at 0.88 Å beneath it as cut", "Sc, with Mg at 0.51 Å beneath it as cut"]}, "method": {"name": "r²SCAN on a slab", "program": "dft", "known_error": "In our r²SCAN tests on four faces of Fe and Ni, work functions were 0.25 to 1.0 eV too low, and Fe's mean surface energy matched measurement; other magnets' are untested."}, "notes": ["The slab was started in the crystal's magnetic order, and no other was tried at the face.", "The surface stress is rough: in our test on one face of a metal, it went from 0.8 to 1.9 N/m with the mesh and the thickness.", "The cut breaks 23.1 Sc–Mg (3.08 to 3.12 Å), 9.6 Sc–Sc (3.17 to 3.49 Å), 7.7 Sc–Ga (2.93 Å) and 5.8 Mg–Mg (3.49 Å) bonds per nm², for the two new faces together.", "The slab's two sides differ, so its energy and stress are their means, and any pair of numbers is in the order of the terminations.", "The slab is bare and stoichiometric. A learned potential (PET-OMat) chose its cut and starting positions, from which r²SCAN relaxed it, with its middle held. A reconstruction may have been missed, and no other thickness was tried."], "caution": "Some of these results are doubtful; see the notes after them.", "structure": {"cell": {"a": 3.488, "c": 14.463}, "sites": [["Sc", "2g", 0, 0, 0.1324], ["Sc", "2g", 0, 0, 0.3905], ["Mg", "1c", 0.5, 0.5, 0], ["Mg", "2h", 0.5, 0.5, 0.2595], ["Ga", "1d", 0.5, 0.5, 0.5]], "relaxed_in": "r²SCAN", "starting_structure": "a calculated one from the Alexandria database", "slab": {"atoms": 32, "thickness_A": 13.6, "surface_cell": {"a": 3.49, "b": 14.88, "gamma": 90.0}}}, "values": {"mean_surface_energy_J_per_m2": 1.26, "work_function_eV": [3.26, 3.17], "mean_tensile_surface_stress_averaged_over_directions_N_per_m": 1.3, "outer_atoms_move_out_from_slab_middle_A": [{"Mg": 0.14}, {"Sc": -0.3}]}, "ground_state": {"method": "r²SCAN", "program": "dft", "energy_above_hull_meV_per_atom": 27, "magnetic_order": "ferromagnetic", "kind_of_order_is_decided_in_this_method": false}, "notes_on_the_results": {"notes": ["Another cut of this face, which the learned potential puts about as low or lower, wasn't calculated to the end or failed a check.", "The remaining notes are on the crystal's structure and ground state.", "The magnetic order is undecided, since the lowest states are too close to rank with confidence. DFT often gives a metal weak moments that the real one lacks, so this one's may not be real."]}, "run_times": {"this_property": ["The learned potential PET-OMat, first guess at the structure, which DFT may not use (16 atoms): 9 s on 4 vCPUs (Intel Xeon).", "The learned potential PET-OMat, screening and relaxations of candidate slabs, 4 runs: from 24 s (at most 96 atoms, 1 face) to 2.8 min (at most 96 atoms, 11 faces) on 16 vCPUs, summing to 4.9 min.", "r²SCAN relaxation in a fixed cell, 5 runs (spin-polarised, cell with vacuum): from 2.0 min (16 atoms, 66 k-points, 3 steps) to 46 min (64 atoms, 22 k-points, 12 steps) on 16 vCPUs (Intel Xeon), summing to 68 min.", "r²SCAN single point, 9 runs (spin-polarised): from 2.2 min (16 atoms, 640 k-points) to 14 min (32 atoms, 64 k-points, cell with vacuum) on 16 vCPUs (Intel Xeon), summing to 57 min.", "Together these used 35 vCPU-hours.", "These runs were for 5 cuts of its faces together."]}}